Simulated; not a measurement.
{"formula": "Bi2GeSe4", "space_group": "R3m", "property": "Raman spectrum", "method": {"name": "harmonic modes at Γ, from force constants by displacements in r²SCAN+rVV10, and Born charges and Raman tensors by perturbation theory in r²SCAN, with Placzek's formula for a powder's areas at 532 nm and 300 K, off resonance", "program": "The DFT code, with our own scripts for the modes, their symmetries and their areas", "known_error": "In our tests on 40 insulators, half of 110 measured Raman lines were met within 1.4%, and nine in ten within 7%."}, "notes": ["Strongest means of largest area. Widths aren't calculated, and a narrow line may stand taller.", "Only a few kinds of bond are examined in naming a mode's motion, so it may also stretch others.", "Polar modes are given at their transverse frequencies, with only the Raman area that is scattered within about 15 cm⁻¹ of those. Their longitudinal and oblique waves scatter at other frequencies, and are left out of the lines, the total and the shares.", "The vibrations are calculated without spin–orbit coupling, which can shift them with such heavy atoms.", "Stability away from Γ wasn't calculated.", "The remaining notes are on the crystal's structure and ground state.", "Without spin–orbit coupling, the gap in r²SCAN+rVV10 of a compound of Pb, Bi or Po can be far wider than the real one, as it is in PbTe and Bi₂Te₃.", "With spin–orbit coupling a gap in r²SCAN+rVV10 is usually too narrow, so it needn't be nearer the real one than the gap without."], "caution": "Some of these results are doubtful; see the notes after them.", "values": {"lines_allowed_by_symmetry": 12, "strongest_line_cm-1": null, "strongest_line_percent_of_area": null, "strongest_line_efficiency_1e-9_per_cm_per_sr": null, "total_efficiency_1e-9_per_cm_per_sr": null, "lines": [{"frequency_cm-1": 35, "symmetry": "E", "area_percent_of_strongest": null, "kinetic_energy_and_motion": "Se 35%, Ge 35%, Bi 30%"}, {"frequency_cm-1": 41, "symmetry": "E", "area_percent_of_strongest": null, "kinetic_energy_and_motion": "Bi 71%, Se 22%"}, {"frequency_cm-1": 53, "symmetry": "A1", "area_percent_of_strongest": null, "kinetic_energy_and_motion": "Se 50%, Ge 35%"}, {"frequency_cm-1": 71, "symmetry": "A1", "area_percent_of_strongest": null, "kinetic_energy_and_motion": "Bi 65%, Se 35%"}, {"frequency_cm-1": 93, "symmetry": "E", "area_percent_of_strongest": null, "kinetic_energy_and_motion": "Se 71%, Bi 24%; stretches Bi–Se"}, {"frequency_cm-1": 129, "symmetry": "E", "area_percent_of_strongest": null, "kinetic_energy_and_motion": "Se 87%; stretches Bi–Se"}, {"frequency_cm-1": 138, "symmetry": "E", "area_percent_of_strongest": null, "kinetic_energy_and_motion": "Se 86%; stretches Bi–Se"}, {"frequency_cm-1": 150, "symmetry": "E", "area_percent_of_strongest": null, "kinetic_energy_and_motion": "Se 59%, Ge 39%; stretches Ge–Se"}, {"frequency_cm-1": 153, "symmetry": "A1", "area_percent_of_strongest": null, "kinetic_energy_and_motion": "Se 94%; stretches Bi–Se"}, {"frequency_cm-1": 174, "symmetry": "A1", "area_percent_of_strongest": null, "kinetic_energy_and_motion": "Se 68%, Bi 29%; stretches Bi–Se"}, {"frequency_cm-1": 189, "symmetry": "A1", "area_percent_of_strongest": null, "kinetic_energy_and_motion": "Se 68%, Bi 31%; stretches Bi–Se"}, {"frequency_cm-1": 202, "symmetry": "A1", "area_percent_of_strongest": null, "kinetic_energy_and_motion": "Ge 52%, Se 46%; stretches Ge–Se"}], "optical_modes_by_where_symmetry_allows_them": {"Raman and infrared": "6A1 + 6E"}, "mean_electronic_permittivity": 21.08}, "structure": {"cell": {"a": 4.068, "c": 39.996}, "sites": [["Bi", "3a", 0, 0, 0], ["Bi", "3a", 0, 0, 0.4317], ["Ge", "3a", 0, 0, 0.5709], ["Se", "3a", 0, 0, 0.1378], ["Se", "3a", 0, 0, 0.2927], ["Se", "3a", 0, 0, 0.7147], ["Se", "3a", 0, 0, 0.8736]], "relaxed_in": "r²SCAN+rVV10", "starting_structure": "a calculated one, made by putting other elements into a structure from the Materials Project or the Crystallography Open Database and relaxing it with the learned potential PET-OMat"}, "ground_state": {"method": "r²SCAN+rVV10", "program": "dft", "energy_above_hull_meV_per_atom": 47, "magnetic_order": "none"}, "notes_on_the_results": {"notes": ["In r²SCAN+rVV10 the least direct gap is only 0.39 eV, under our limit of 0.7 eV, below which a response of third order depends strongly on the gap, and may not be converged. So the lines' areas are unsettled, and nothing that rests on them counts as a value.", "Its lines under 50 cm⁻¹ aren't counted among the strongest, in the shares or in the efficiencies. They lie close to the laser's own line, and their areas go nearly as the inverse square of an unsure frequency. As calculated, and in percent of the strongest line above 50 cm⁻¹, those areas are 10 at 35 and 8 at 41 cm⁻¹.", "By the unsettled areas, the line of largest area above 50 cm⁻¹, at 129 cm⁻¹ and of symmetry E, has an efficiency of 425931 × 10⁻⁹ per cm and steradian, and 43% of the area of all the transverse lines above 50 cm⁻¹. Together, they have 997894 × 10⁻⁹ per cm and steradian.", "For the three strongest lines above 50 cm⁻¹ by the unsettled areas, the sites with at least 15% of the kinetic energy are: Se2 (63%) and Se3 (19%) in the E line at 129 cm⁻¹; Ge (52%) and Se4 (43%) in the A1 line at 202 cm⁻¹; Se1 (68%) and Se3 (16%) in the E line at 138 cm⁻¹. An element's sites are numbered in the structure's order.", "With a least direct gap of only 0.39 eV in r²SCAN+rVV10, the Raman strengths are rough, and in our test a gap of 1.2 eV gave ZnO the wrong strongest line. They grow fast as a gap narrows, so any error in the gap shows in them, and a laser of 2.33 eV that is near the real gap, or above it, gives other strengths, by resonance.", "Spin–orbit coupling, which this spectrum leaves out, closes the crystal's calculated gap, and if it closes the real one these values don't hold.", "The remaining notes are on the crystal's structure and ground state.", "Another structure of this formula, one built by analogy with a form of PbBi₂Se₄, in space group R-3m, lies 20 meV per atom below the crystal."]}, "run_times": {"this_property": ["r²SCAN+rVV10 finite-difference Γ-point phonons with their ground state (7 atoms, 256 k-points): 77 s on 16 vCPUs (AMD EPYC).", "r²SCAN DFPT permittivity and Born charges with their ground state (7 atoms, 256 k-points, 2,312-point k-mesh for the density and further k-points of its own for the field's response): 3.1 min on 16 vCPUs (AMD EPYC).", "r²SCAN DFPT Raman tensors and χ⁽²⁾ with their ground state (7 atoms, 64 k-points, 5,488-point k-mesh for the density and further k-points of its own for the field's response): 58 min on 16 vCPUs (AMD EPYC).", "Together these used 17 vCPU-hours."]}}